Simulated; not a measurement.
{"formula": "CaMo2O4", "space_group": "Pmmn", "property": "lattice thermal conductivity", "of": {"temperature_K": 600}, "method": {"name": "the phonons' Boltzmann equation with three-phonon, four-phonon and isotope scattering but none by spins, and wave-like tunnelling between branches, on forces from r²SCAN+U", "program": "The DFT code, phono3py 4.13 and FourPhonon 1.3, with our own scripts for the force constants", "known_error": "In our test of r²SCAN near 300 K on 44 crystals that are bonded in three dimensions, it lay typically 13% above single crystals' measured values and 50% above polycrystals', and one in ten was off by a factor of 2. None of those was a metal or a magnet, or held hydrogen."}, "notes": ["The crystal is taken as perfectly ordered, and any mixing of its elements on one kind of site, as in a solid solution, would usually lower the conductivity, and greatly if their masses differ widely.", "The conductivity is a mean over directions, for the perfect lattice as it is at 0 K, whether or not that survives to this temperature.", "The force constants were fitted to the forces in 50 randomly displaced supercells, with Born charges found by perturbation theory with PBEsol+U, on the crystal as relaxed in that, with a U of 4.38 eV on Mo.", "The strongest bonds set the cubic forces' share, which says little of a loosely held atom.", "The carriers' medians are weighted by the heat that each mode carries, and that of the free path needn't be the product of the other two. These medians follow whichever modes still carry the heat, so more scattering can raise them.", "The carriers' speed along a direction is only its part that way, and the figures that name no direction are of the mean.", "Branches are counted from the lowest at each wavevector.", "The phonons' mesh has 189 wavevectors, and a listed mode's share of the heat is that of all its equivalent wavevectors together. The modes nearest Γ also stand for the longer waves that the mesh misses, so their shares, and those of the lowest frequencies, depend on the mesh.", "Tunnelling between branches is in the conductivity, and is left out of the shares of the heat and of the medians.", "The grains' walls are taken to scatter every phonon. The values by axis within one grain have the bulk crystal's tunnelling.", "An element's sites are numbered in the order in which the structure lists them.", "The heat capacity and the diffusivity too are the vibrations' alone.", "Wavevectors q are in the reciprocal axes of the conventional cell.", "The remaining notes are on the crystal's structure and ground state.", "The gap in r²SCAN+U may be too narrow, but a U on Mo or W can also open a gap in a crystal that is really a metal.", "r²SCAN+U can choose the wrong magnetic order, or give one to a crystal that really has none."], "caution": "The crystal's structure or ground state is in some doubt; see the notes after the results.", "structure": {"origin_choice": 2, "cell": {"a": 6.117, "b": 11.341, "c": 5.422}, "sites": [["Ca", "2a", 0.25, 0.25, 0.1504], ["Ca", "2b", 0.25, 0.75, 0.4701], ["Mo", "4c", 0, 0, 0], ["Mo", "4e", 0.25, 0.0117, 0.5161], ["O", "4e", 0.25, 0.1083, 0.8502], ["O", "4e", 0.25, 0.593, 0.1949], ["O", "8g", 0.0035, 0.6078, 0.6686]], "relaxed_in": "r²SCAN+U (U = 2.7 eV on Mo)", "starting_structure": "a calculated one from the Materials Project"}, "values": {"conductivity_W_per_m_K": 4.9, "conductivity_by_axis_W_per_m_K": {"a": 4.8, "b": 3.1, "c": 6.9}, "isotopically_pure_conductivity_W_per_m_K": 5.0, "conductivity_in_100_nm_grains_W_per_m_K": 3.9, "conductivity_by_axis_within_one_100_nm_grain_W_per_m_K": {"a": 3.8, "b": 2.4, "c": 5.6}, "frequency_below_which_heat_is_carried_in_100_nm_grains_cm-1": {"50%": 83, "90%": 193}, "percent_of_heat_by_the_lowest_three_branches_in_100_nm_grains": 43, "lattice_thermal_diffusivity_mm2_per_s": 1.7, "isochoric_heat_capacity_MJ_per_m3_K": 2.89, "heat_carriers": {"median_free_path_nm": 19, "median_speed_km_per_s": 3.2, "median_lifetime_ps": 5.4, "percent_of_heat_capacity_that_carries_half_the_heat": 1.2}, "heat_carriers_along_the_best_direction": {"median_speed_km_per_s": 2.8, "median_lifetime_ps": 5.0, "percent_of_heat_capacity_that_carries_half_the_heat": 0.98}, "heat_carriers_along_the_worst_direction": {"median_speed_km_per_s": 2.4, "median_lifetime_ps": 6.4, "percent_of_heat_capacity_that_carries_half_the_heat": 0.28}, "frequency_below_which_heat_is_carried_cm-1": {"50%": 75, "90%": 171}, "percent_of_heat_by_frequency_cm-1": {"0 to 50": 24, "50 to 75": 26, "75 to 100": 20, "100 to 125": 11, "125 to 150": 6, "150 to 175": 4, "175 to 200": 3, "200 to 225": 2, "over 225": 5}, "percent_of_heat_by_branch": {"1": 15, "2": 25, "3": 9, "4": 12, "5": 14, "6": 3, "7 to 84": 22}, "modes_that_carry_the_most_heat": [{"branch": 2, "at": "q = (0, 0, 1/9)", "equivalent_wavevectors": 2, "frequency_cm-1": 25, "speed_km_per_s": 3.7, "lifetime_ps": 58, "percent_of_heat": 3.0}, {"branch": 4, "at": "q = (1/7, 0, 1/9)", "equivalent_wavevectors": 4, "frequency_cm-1": 61, "speed_km_per_s": 5.8, "lifetime_ps": 11, "percent_of_heat": 2.8}, {"branch": 5, "at": "q = (0, 1/3, 0)", "equivalent_wavevectors": 2, "frequency_cm-1": 62, "speed_km_per_s": 6.0, "lifetime_ps": 12, "percent_of_heat": 2.8}, {"branch": 2, "at": "q = (1/7, 0, 0)", "equivalent_wavevectors": 2, "frequency_cm-1": 30, "speed_km_per_s": 3.7, "lifetime_ps": 44, "percent_of_heat": 2.7}, {"branch": 2, "at": "q = (1/7, 1/3, 1/9)", "equivalent_wavevectors": 8, "frequency_cm-1": 47, "speed_km_per_s": 3.2, "lifetime_ps": 16, "percent_of_heat": 2.7}, {"branch": 2, "at": "q = (0, 1/3, 1/9)", "equivalent_wavevectors": 4, "frequency_cm-1": 38, "speed_km_per_s": 3.4, "lifetime_ps": 20, "percent_of_heat": 2.2}, {"branch": 3, "at": "q = (0, 0, 1/9)", "equivalent_wavevectors": 2, "frequency_cm-1": 41, "speed_km_per_s": 6.0, "lifetime_ps": 15, "percent_of_heat": 2.0}, {"branch": 5, "at": "q = (1/7, 1/3, 1/9)", "equivalent_wavevectors": 8, "frequency_cm-1": 78, "speed_km_per_s": 5.0, "lifetime_ps": 5.0, "percent_of_heat": 2.0}], "heat_capacity_weighted_anharmonic_linewidth_percent_of_frequency": 2.4, "cubic_forces_at_classical_thermal_displacements_percent_of_harmonic": 23, "four_phonon_percent_of_heat_carrying_phonons_scattering": 15, "tunnelling_percent_of_conductivity": 11}, "ground_state": {"method": "r²SCAN+U", "program": "dft", "energy_above_hull_meV_per_atom": 60, "magnetic_order": "antiferromagnetic"}, "notes_on_the_results": {"notes": ["The forces are those of the antiferromagnetic state that was calculated, at 0 K. Its spins or orbitals then have less symmetry than the crystal, so the fit averages the force constants over their domains, and misses the harmonic forces by 4.4%. Heat that the spins carry is left out, and so is their scattering of phonons. That scattering would lower the lattice's part, above all where the spins are disordered. In our test at 300 K, MnF₂, MnO and MnTe, and NiO and Fe₂O₃ with a U, came out at 0.7 to 1.4 times their measured conductivities, but Cr₂O₃ at 3.4 times.", "The conductivity would be 17% higher without four-phonon scattering, and 1% higher in the relaxation-time approximation.", "Our own correction for the longest sound waves, which phono3py's mesh samples poorly, gives 11% of the conductivity.", "Tunnelling isn't calculated again for the mean values without four-phonon scattering, with one isotope of each element and in grains, but is held at 0.53 W/(m K).", "By the fitted force constants, the lowest optical mode at Γ is 43 cm⁻¹, moving the atoms mostly along a, with 77% of its kinetic energy on Mo (40% on Mo1 and 37% on Mo2) and 23% on O; and the lowest mode of the waves that double the cell, at q = (0, 1/2, 0), is 26 cm⁻¹, moving the atoms mostly along a, with 69% of its kinetic energy on Mo (35% on Mo1 and 34% on Mo2) and 22% on O (10% on O3). Under 40 cm⁻¹ the fit can be off by tens of cm⁻¹, and can hide a weak instability.", "A separate calculation of its harmonic spectrum, by frozen waves, found no imaginary mode at its own wavevectors.", "The remaining notes are on the crystal's structure and ground state.", "The crystal lies 60 meV per atom above another structure of this formula, one from the Materials Project in space group Pnma.", "In its magnetic order, a distortion shifts atoms by up to 0.09 Å, which is averaged out in the structure that is given.", "A U works against bonds between atoms of Mo or W, and favours moments in their place: in our tests with r²SCAN, it removed the pairs of MoO₂'s measured structure, and took the real La₂Mo₂O₇ from 9 to 67 meV per atom above the hull. Here such atoms have moments and lie near enough to bond, so those moments, the structure and any gap may be false, and the crystal may seem more stable than it is."]}, "run_times": {"this_property": ["Drawing of randomly displaced supercells: 3 s on 4 vCPUs (AMD EPYC).", "r²SCAN+U single point, 54 runs (spin-polarised): from 18 s (84 atoms, 2 k-points) to 2.7 min (140 atoms, 6 k-points) on 16 vCPUs (AMD EPYC), summing to 53 min.", "PBEsol+U single point (28 atoms, 24 k-points, spin-polarised): 43 s on 4 vCPUs (AMD EPYC).", "PBEsol+U single point (28 atoms, 96 k-points, spin-polarised): 48 s on 16 vCPUs (AMD EPYC).", "PBEsol+U relaxation (28 atoms, 24 k-points, spin-polarised, 7 steps): 31 s on 16 vCPUs (AMD EPYC).", "PBEsol+U single point with band energies, 3 runs (28 atoms, 96 k-points, spin-polarised): from 74 s (bands at 43 k-points) to 2.3 min (bands at 39 k-points) on 16 vCPUs, summing to 4.8 min.", "PBEsol+U DFPT permittivity and Born charges with their ground state (28 atoms, 24 k-points, 288-point k-mesh for the field's response in a reduced basis, spin-polarised): 9.6 min on 32 vCPUs (AMD EPYC).", "phono3py and FourPhonon, phonon Boltzmann transport with three-phonon scattering and randomly sampled four-phonon processes, after a fit of force constants to given forces (28 atoms, 189 three-phonon q-points): 5.6 min on 16 vCPUs (Intel Xeon).", "Together these used 22 vCPU-hours."]}}